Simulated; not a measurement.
{"formula": "BaS3", "space_group": "P-42_1m", "property": "point defect", "of": {"defect": "Br on S's site", "site": ["S", "4e", 0.1797, 0.6797, 0.4775]}, "method": {"name": "HSE06 supercell at one k-point, with the atoms held where r²SCAN+rVV10 left them after a search in PBEsol, and corrected for its size", "program": "VASP 6.6.1, with our DFT code for the band gap and the permittivities, and pydefect 0.10.1 for the correction", "known_error": "Twenty donors' levels were 0.13 eV from measured ones on average, but the eight deeper than 0.1 eV were 0.3 off and the worst 1.2; it binds localised holes less deeply than our study in r²SCAN, by up to 2 eV in the widest gaps."}, "notes": ["Charges from +1 to −1 were calculated, in a supercell of 48 atoms whose images lie 9.7 Å apart. There, at one mean-value k-point, away from Γ, VASP relaxed eleven defect structures with PBEsol, and then, with r²SCAN+rVV10, the best at each charge that the defect held. A relaxation stops, often at its first step in the second functional, once it is predicted to gain under 4 meV more in the first or 8 meV in the second, and that gain is counted. One that runs out of steps may have up to 50 meV left. The size correction (after Kumagai and Oba) uses a static permittivity of 10.1 to 11.8 by axis. Of two sites it is on the one that is lowest at a charge of +1, by 0.87 eV in PBEsol. Its other charges were started only there, and on another site its levels may differ.", "Only the nearest neighbours are listed, so longer bonds may be left out.", "The remaining notes are on the crystal's structure and ground state.", "The gap in r²SCAN+rVV10 is typically 20 to 30% too narrow, by our tests."], "caution": "Some of these results are doubtful; see the notes after them.", "values": {"host_band_gap_eV": 2.47, "stable_charges": [1, 0, -1], "transition_levels": [{"charges": "+1/0", "above_valence_band_eV": 0.55, "below_conduction_band_eV": 1.92}, {"charges": "0/-1", "above_valence_band_eV": 1.21, "below_conduction_band_eV": 1.26}]}, "structure": {"cell": {"a": 6.874, "c": 4.16}, "sites": [["Ba", "2a", 0, 0, 0], ["S", "2c", 0, 0.5, 0.2069], ["S", "4e", 0.1797, 0.6797, 0.4775]], "relaxed_in": "r²SCAN+rVV10", "starting_structure": "a calculated one from the Materials Project"}, "ground_state": {"method": "r²SCAN+rVV10", "program": "our DFT code", "energy_above_hull_meV_per_atom": 0, "magnetic_order": "none"}, "notes_on_the_results": {"notes": ["VASP then ran HSE06 on four of the defect's structures and on the perfect cell, with the atoms held. Those are the states that were stable in r²SCAN or might become so, and the hybrid hasn't tested any other charge. The valence-band top is the perfect cell's highest level, moved by r²SCAN's step from its k-point to the true top, and the gap of 2.5 eV is HSE06's by our DFT code.", "As the Fermi level rises through the gap, the defect's charge goes from +1 to 0, then −1. (+1/0) lies 0.55 eV above the valence-band top and 1.92 eV below the conduction-band bottom. (0/−1) lies 1.21 eV above the valence-band top and 1.26 eV below the conduction-band bottom.", "Counting from the valence-band top, the study from r²SCAN+rVV10's energies, in the same gap, has (+1/0) unsettled at 0.48 eV; (0/−1) at 1.29 eV. That study's energy at a charge of 0 isn't plain r²SCAN's, whose self-interaction tends to spread a carrier. The trapped hole's energy is taken from its orbital, as calculated in the same structure without that carrier.", "At a charge of +1, it has 2 S at 2.85 to 3.43 Å and 4 Ba at 3.28 to 3.33 Å, where S had 2 S at 2.08 to 3.38 Å and 4 Ba at 3.21 to 3.33 Å, and one S atom has moved 0.8 Å away from the defect's site. At a charge of 0, with one unpaired electron and 52% of the atoms' spin on one S, it has 5 S at 2.94 to 3.47 Å and 4 Ba at 3.24 to 3.29 Å, where S had 5 S at 2.08 to 3.58 Å and 4 Ba at 3.21 to 3.33 Å, and lies 0.3 Å off the site. At a charge of −1, it has 8 S at 3.12 to 3.66 Å and 4 Ba at 3.13 to 3.32 Å, where S had 7 S at 2.08 to 3.58 Å and 4 Ba at 3.21 to 3.33 Å, and lies 0.4 Å off the site.", "With self-interaction taken out, the study in r²SCAN traps a hole 1.29 eV from the valence-band top, at a charge of 0. Methods can differ by half an eV or more on such a carrier, even on one structure.", "HSE06 often makes so wide a gap too narrow, by a few tenths of an eV or, in the widest, by over 2 eV, so levels may lie further from one edge or both than is given, and one just inside the true gap may be missed.", "The remaining notes are on the crystal's structure and ground state.", "Learned potentials relaxed some other structures of this formula and put them higher, and DFT didn't calculate them, so one may still be lower."]}, "run_times": {"this_property": ["Our DFT code, r²SCAN single point, 2 runs (8 atoms): 5 s (48 k-points) and 9 s (192 k-points) on 4 vCPUs (AMD EPYC).", "Our DFT code, r²SCAN single point with band energies, 4 runs (8 atoms): from 6 s (48 k-points, bands at 5 k-points) to 11 s (48 k-points, bands at 54 k-points) on 4 vCPUs (AMD EPYC), summing to 32 s.", "Our DFT code, HSE06 single point with band energies (8 atoms, 54 k-points, bands at 1 k-point): 25 s on 16 vCPUs (AMD EPYC).", "Our DFT code, r²SCAN DFPT Γ-point phonons, permittivity and Born charges with their ground state (8 atoms, 72 k-points, further k-points of its own for the field's response): 16 s on 16 vCPUs (AMD EPYC).", "pydefect, finite-size charge corrections, 25 runs: 2 to 4 s each on 4 vCPUs, summing to 62 s.", "Its runs, timed or not, include those on the perfect crystal, and the semilocal search for the defect's structures."]}}